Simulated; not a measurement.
{"material": "amorphous Sr₀.₆Ta₀.₄O₁.₆ on monolayer MoS₂", "family": "amorphous insulators on monolayer channels", "design": {"channel": "MoS2", "host": "Sr", "guest": "Ta", "share": 0.4, "nitrogen": 0}, "what": "one cell of amorphous Sr₀.₆Ta₀.₄O₁.₆", "formula": "Sr24Ta16O64", "method": "Quenched from the melt with the learned potential PET-MAD, which also gave the vibrations, and relaxed with its cell in r²SCAN (our DFT code). The gap with vibrations is from one snapshot, so its difference from the gap at rest is noisy. A gap is at Γ. It passes over one filled level for every 20 anions, and up to as many empty ones that are spread over fewer than ten atoms. The optical permittivity is from r²SCAN in VASP.", "check_against_measurements": {"summary": "This method failed its check, against 20 barriers for holes by photoemission on MoS₂ and WS₂ of one or more layers. A change of insulator was 1.31 eV off (root mean square), where 0.5 was allowed and predicting no change gives 1.28. The values were 1.0 eV off, and the worst, one each of TiO₂ and ZnO, 2.5 eV. Three changes of channel on silica were 0.95 eV off, against 0.57. Six conduction edges by internal photoemission were from 0.4 eV too low to 1.4 eV too high. These figures are from before hydrogen was tethered to the anions in the melt. The channel's gap, which the barrier for electrons subtracts, is unchecked, as are the density, the permittivity and the bonds.", "properties": {}}, "caveats": ["By our own rule, a cell is partly crystallised if its cations' strongest Bragg peak is over half a perfect crystal's. Glassy ones have 0.15 to 0.4 of it, and some lie between.", "The hybrid's gaps of these glasses can miss those of real films by about 2 eV either way. Silica's is 9.9 eV against a measured 8.9 (Afanas'ev and Stesmans, 2000)."], "quench_ps": 13.8, "partly_crystallised": false, "density_g_cm3": 5.591, "optical_permittivity_zz": 3.194, "gap_ev": {"r2scan": 4.068, "hse06": 5.02, "dielectric_dependent_pbe0": 6.315, "dielectric_dependent_pbe0_with_vibrations": 6.203}, "cations": {"Sr": {"anions_around": 6.625, "median_bond_angstrom": 2.576}, "Ta": {"anions_around": 4.875, "median_bond_angstrom": 1.89}}, "largest_force_left_ev_angstrom": 0.058, "structure_from_learned_potential": {"lattice_angstrom": [[12.17, 0.0, 0.0], [0.0, 12.17, 0.0], [0.0, 0.0, 12.17]], "sites_fractional": [["O", 0.6727, 0.8381, 0.0098], ["Sr", 0.0656, 0.8695, 0.0016], ["Sr", 0.2523, 0.3216, 0.6054], ["O", 0.3816, 0.6274, 0.4893], ["Sr", 0.6373, 0.4317, 0.6213], ["O", 0.0356, 0.4622, 0.5712], ["O", 0.8548, 0.0464, 0.1949], ["Sr", 0.027, 0.019, 0.5662], ["O", 0.3929, 0.1037, 0.4299], ["O", 0.5873, 0.2128, 0.9878], ["Sr", 0.5088, 0.0182, 0.293], ["O", 0.2007, 0.9807, 0.4458], ["O", 0.4265, 0.3902, 0.7102], ["O", 0.5823, 0.3898, 0.1782], ["Ta", 0.9032, 0.3989, 0.5205], ["Sr", 0.6769, 0.8986, 0.5275], ["O", 0.8215, 0.3195, 0.6176], ["O", 0.3943, 0.1616, 0.6355], ["Sr", 0.1534, 0.8954, 0.2728], ["O", 0.2394, 0.5224, 0.6912], ["O", 0.2627, 0.2998, 0.4052], ["Sr", 0.5828, 0.7722, 0.8437], ["O", 0.8653, 0.9874, 0.4096], ["Ta", 0.2597, 0.4172, 0.0151], ["O", 0.85, 0.1394, 0.973], ["O", 0.1621, 0.746, 0.8686], ["O", 0.1149, 0.5266, 0.2998], ["O", 0.2602, 0.9072, 0.0743], ["O", 0.608, 0.22, 0.6594], ["O", 0.2615, 0.7259, 0.3154], ["Sr", 0.6916, 0.0312, 0.0292], ["Ta", 0.179, 0.7851, 0.7225], ["Ta", 0.5191, 0.1875, 0.5403], ["O", 0.5309, 0.8467, 0.6588], ["O", 0.9459, 0.2699, 0.1582], ["O", 0.3956, 0.8436, 0.873], ["O", 0.5058, 0.96, 0.0835], ["Ta", 0.4804, 0.721, 0.5843], ["O", 0.6117, 0.6745, 0.5235], ["Sr", 0.6892, 0.599, 0.3377], ["Ta", 0.3839, 0.9395, 0.9875], ["O", 0.4758, 0.8223, 0.2533], ["O", 0.3482, 0.4887, 0.1183], ["O", 0.483, 0.5944, 0.295], ["O", 0.6458, 0.1516, 0.2125], ["Ta", 0.3768, 0.5228, 0.7566], ["Sr", 0.7842, 0.2295, 0.7953], ["O", 0.7841, 0.7769, 0.3863], ["Ta", 0.5818, 0.7982, 0.1282], ["Sr", 0.3448, 0.9634, 0.5974], ["Sr", 0.5443, 0.5364, 0.0457], ["O", 0.1763, 0.1243, 0.273], ["Sr", 0.4079, 0.4035, 0.3048], ["Ta", 0.7872, 0.5097, 0.8416], ["O", 0.9275, 0.3013, 0.4061], ["Sr", 0.2771, 0.6826, 0.0284], ["O", 0.1458, 0.1712, 0.5347], ["O", 0.6133, 0.0836, 0.4649], ["Ta", 0.8351, 0.9417, 0.7818], ["Ta", 0.9355, 0.132, 0.0963], ["O", 0.1582, 0.932, 0.6979], ["O", 0.6639, 0.6739, 0.1609], ["O", 0.9355, 0.8338, 0.2002], ["O", 0.9108, 0.588, 0.9196], ["Ta", 0.5579, 0.2463, 0.1334], ["Sr", 0.1729, 0.6106, 0.4881], ["O", 0.4744, 0.7272, 0.0443], ["O", 0.9094, 0.5828, 0.1895], ["Sr", 0.4685, 0.221, 0.8229], ["O", 0.0719, 0.7068, 0.6455], ["O", 0.8852, 0.3861, 0.8714], ["Sr", 0.883, 0.6871, 0.552], ["Sr", 0.2456, 0.1543, 0.0782], ["Ta", 0.2389, 0.1354, 0.4129], ["Sr", 0.8271, 0.7116, 0.0374], ["Sr", 0.7857, 0.1678, 0.356], ["Sr", 0.0455, 0.5412, 0.7783], ["O", 0.819, 0.8492, 0.6587], ["O", 0.5207, 0.323, 0.4701], ["O", 0.152, 0.5058, 0.9503], ["O", 0.9095, 0.062, 0.7269], ["Sr", 0.9765, 0.4399, 0.041], ["O", 0.3737, 0.5327, 0.9075], ["O", 0.8988, 0.8713, 0.9023], ["Ta", 0.034, 0.6466, 0.2511], ["O", 0.4471, 0.8285, 0.4636], ["O", 0.8206, 0.558, 0.7002], ["O", 0.1645, 0.3357, 0.1035], ["O", 0.6878, 0.6078, 0.9199], ["Sr", 0.0909, 0.3282, 0.2918], ["O", 0.0665, 0.0613, 0.0622], ["O", 0.1115, 0.7196, 0.1388], ["O", 0.0263, 0.7208, 0.3873], ["O", 0.3132, 0.7589, 0.6535], ["Ta", 0.4069, 0.7155, 0.3492], ["O", 0.4178, 0.2119, 0.1819], ["O", 0.491, 0.6199, 0.7138], ["Ta", 0.8273, 0.8914, 0.2922], ["O", 0.8069, 0.5065, 0.4692], ["O", 0.3613, 0.0745, 0.9273], ["O", 0.6845, 0.9072, 0.2286], ["O", 0.6707, 0.4068, 0.8122], ["O", 0.3214, 0.3044, 0.9346], ["O", 0.6984, 0.9916, 0.8228]]}, "structure_after_r2scan": {"lattice_angstrom": [[12.162, -0.206, -0.081], [-0.206, 12.32, -0.034], [-0.081, -0.034, 11.94]], "sites_fractional": [["O", 0.6633, 0.8447, 0.9944], ["Sr", 0.0781, 0.872, 0.9767], ["Sr", 0.2149, 0.3261, 0.6093], ["O", 0.3782, 0.6139, 0.4645], ["Sr", 0.6399, 0.4363, 0.6045], ["O", 0.0522, 0.4555, 0.5745], ["O", 0.8533, 0.0386, 0.1918], ["Sr", 0.0465, 0.0005, 0.5848], ["O", 0.3956, 0.109, 0.4146], ["O", 0.5907, 0.216, 0.9714], ["Sr", 0.5124, 0.0256, 0.283], ["O", 0.2078, 0.9781, 0.4467], ["O", 0.4037, 0.3721, 0.704], ["O", 0.587, 0.393, 0.171], ["Ta", 0.9091, 0.4106, 0.5241], ["Sr", 0.6973, 0.9399, 0.5681], ["O", 0.8229, 0.3268, 0.616], ["O", 0.3927, 0.1428, 0.6255], ["Sr", 0.1467, 0.9052, 0.2617], ["O", 0.2383, 0.5248, 0.7043], ["O", 0.263, 0.299, 0.411], ["Sr", 0.567, 0.7495, 0.8421], ["O", 0.8506, 0.0085, 0.4224], ["Ta", 0.2534, 0.4021, 0.0168], ["O", 0.859, 0.1248, 0.9626], ["O", 0.173, 0.7278, 0.8816], ["O", 0.081, 0.5236, 0.2394], ["O", 0.2612, 0.8973, 0.0719], ["O", 0.6001, 0.2228, 0.6606], ["O", 0.257, 0.7207, 0.2866], ["Sr", 0.6875, 0.0364, 0.0156], ["Ta", 0.219, 0.7839, 0.7416], ["Ta", 0.5159, 0.188, 0.5342], ["O", 0.5586, 0.8168, 0.6503], ["O", 0.9408, 0.2545, 0.1651], ["O", 0.3702, 0.8371, 0.8399], ["O", 0.5034, 0.9636, 0.0725], ["Ta", 0.4866, 0.7008, 0.571], ["O", 0.6013, 0.6242, 0.5151], ["Sr", 0.7015, 0.6116, 0.3346], ["Ta", 0.3807, 0.9158, 0.9779], ["O", 0.4672, 0.829, 0.2443], ["O", 0.3371, 0.4703, 0.1308], ["O", 0.4785, 0.6013, 0.2646], ["O", 0.6519, 0.159, 0.1988], ["Ta", 0.3759, 0.5046, 0.7632], ["Sr", 0.7645, 0.2424, 0.7983], ["O", 0.7698, 0.7972, 0.4142], ["Ta", 0.577, 0.8115, 0.1224], ["Sr", 0.3595, 0.9489, 0.5798], ["Sr", 0.531, 0.546, 0.0604], ["O", 0.1766, 0.1227, 0.2738], ["Sr", 0.4156, 0.4045, 0.3137], ["Ta", 0.787, 0.5145, 0.8502], ["O", 0.928, 0.3225, 0.4009], ["Sr", 0.2501, 0.6632, 0.069], ["O", 0.1371, 0.1649, 0.5302], ["O", 0.6103, 0.0867, 0.4649], ["Ta", 0.8622, 0.9704, 0.7949], ["Ta", 0.9395, 0.1204, 0.0942], ["O", 0.1883, 0.926, 0.7173], ["O", 0.6528, 0.6881, 0.155], ["O", 0.94, 0.8398, 0.2552], ["O", 0.9111, 0.591, 0.9391], ["Ta", 0.5627, 0.2514, 0.1207], ["Sr", 0.1818, 0.6196, 0.5106], ["O", 0.4571, 0.7496, 0.0288], ["O", 0.8715, 0.6094, 0.21], ["Sr", 0.4499, 0.2068, 0.8149], ["O", 0.0957, 0.7186, 0.6625], ["O", 0.8579, 0.3877, 0.9024], ["Sr", 0.8933, 0.7005, 0.5666], ["Sr", 0.252, 0.1417, 0.0721], ["Ta", 0.2402, 0.1353, 0.4153], ["Sr", 0.8219, 0.7249, 0.0383], ["Sr", 0.7961, 0.1827, 0.3429], ["Sr", 0.0515, 0.5675, 0.7976], ["O", 0.8667, 0.8811, 0.6662], ["O", 0.5287, 0.3219, 0.4613], ["O", 0.1468, 0.4957, 0.9635], ["O", 0.9626, 0.0749, 0.7521], ["Sr", 0.9688, 0.4419, 0.0615], ["O", 0.3763, 0.5151, 0.918], ["O", 0.8937, 0.8864, 0.9212], ["Ta", 0.0119, 0.6553, 0.2529], ["O", 0.4554, 0.8106, 0.4553], ["O", 0.8484, 0.5631, 0.7137], ["O", 0.1585, 0.3131, 0.0991], ["O", 0.6853, 0.6096, 0.9236], ["Sr", 0.0958, 0.3266, 0.2908], ["O", 0.0695, 0.0477, 0.0725], ["O", 0.0753, 0.7366, 0.1324], ["O", 0.028, 0.6924, 0.4058], ["O", 0.325, 0.7472, 0.6326], ["Ta", 0.4019, 0.7111, 0.3315], ["O", 0.4252, 0.2091, 0.1704], ["O", 0.4822, 0.6054, 0.7089], ["Ta", 0.8174, 0.9034, 0.3116], ["O", 0.8193, 0.5207, 0.475], ["O", 0.3582, 0.0512, 0.9224], ["O", 0.6798, 0.909, 0.2247], ["O", 0.6672, 0.4228, 0.7968], ["O", 0.31, 0.292, 0.9292], ["O", 0.7202, 0.022, 0.787]]}, "run_times": ["r²SCAN and HSE06 on the channel in our DFT code, 2 runs (3 to 12 atoms): 8 to 30 s each on 16 vCPUs (AMD EPYC, Intel Xeon).", "melt, quench and vibrations of the glass with PET-MAD, 6 runs (104 atoms): 2,223 to 2,954 s each on 4 vCPUs (AMD EPYC).", "r²SCAN relaxation of the glass in our DFT code, 6 runs (104 atoms): 167 to 684 s each on 16 vCPUs (AMD EPYC).", "levels of the glass in our DFT code, once with HSE06 and twice with dielectric-dependent PBE0, 6 runs (104 atoms): 292 to 450 s each on 16 vCPUs (AMD EPYC).", "melt and quench of the film with PET-MAD, 16 runs (116 atoms): 788 to 2,060 s each on 4 vCPUs (AMD EPYC, Intel Xeon).", "relaxation of the sheet on the film with PET-MAD and D3, 16 runs (152 atoms): 304 to 1,054 s each on 4 vCPUs (AMD EPYC, Intel Xeon).", "r²SCAN+rVV10 relaxation of the stack in our DFT code, 16 runs (152 atoms): 74 to 151 s each on 16 vCPUs (AMD EPYC, Intel Xeon)."]}